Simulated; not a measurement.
{"formula": "LiNpRh2", "space_group": "P4/mmm", "property": "orbital make-up of the electronic states", "method": {"name": "r²SCAN, with Löwdin's projections of the states", "program": "our DFT code", "known_error": "In our tests on 61 crystals, our DFT code and VASP agreed within 0.05 eV on a centre and 1 point on a share nine times in ten, but another choice of orbitals often changes a share by 10 to 60% of itself, and typically moves a centre by 0.1 eV, or by 0.3 for an early metal's d and 0.7 for a metal's p."}, "notes": ["Our DFT code projects the states on free atoms' orbitals, made orthogonal by Löwdin's method, and our own script averages over energy, so counts and shares are approximate.", "A shell's centre is the mean energy of the middle 80% of its filled states, over all its element's atoms, and its marks are the means around their 10% and 90% points. Its count includes its share of the bonds, so a formally empty shell has one too.", "Energies are from the Fermi level, and states are counted down to −12 eV, or −17 for Np 6d. A shell may have gaps between its marks, so its centre is a mean and needn't be a level. Weight in a distant band can pull a mark far out, and the centre too.", "In reality the 5f states of Np are much changed by spin–orbit coupling and by correlation, which are left out, so their figures are only a rough guide.", "Densities of states are of both spins, and are converged to about 5%, except beside narrow peaks and in dips. Those at the Fermi level are averaged over about 0.1 eV, so beside a steep edge they take in its tail.", "The rest of the states lies in shells that aren't named, such as most elements' outer s, or in no orbital, as between the atoms. Most metals' empty p shells aren't projected on, so their neighbours' counts and shares take in part of that weight.", "The d shell of Np is wide enough to take in part of the neighbours' states, so its weight in the filled states and at the Fermi level can be too high.", "The remaining notes are on the crystal's structure and ground state.", "A partly filled 5f shell has several states in r²SCAN, and a calculation can end in one that is up to 0.1 eV per atom above the lowest, with another gap and another ranking of the magnetic orders. In our tests, r²SCAN's volumes for metals with moments on uranium, plutonium or americium ran from 6% too small to 15% too large.", "The ground state's moments on neptunium are the spins alone, without the orbital moments that spin–orbit coupling brings. The real moments on neptunium, and their order, may be quite different, and in many such metals they vanish.", "DFT can miss strong correlation in the 5f bands of neptunium, so the real states at the Fermi level may be quite different.", "r²SCAN can give a metal moments that are too large, or that the real one lacks, and can choose the wrong order."], "caution": "The crystal's structure or ground state is in some doubt; see the notes after the results.", "structure": {"cell": {"a": 4.189, "c": 3.673}, "sites": [["Li", "1a", 0, 0, 0], ["Np", "1c", 0.5, 0.5, 0], ["Rh", "2e", 0, 0.5, 0.5]], "relaxed_in": "r²SCAN", "starting_structure": "a calculated one from the Open Quantum Materials Database"}, "values": {"filled_shells": {"Np 6d": {"electrons_per_atom": 2.8, "centre_eV": -2.9, "lower_mark_eV": -4.4, "upper_mark_eV": -0.8}, "Np 5f": {"electrons_per_atom": 4.0, "centre_eV": -1.4, "lower_mark_eV": -3.0, "upper_mark_eV": -0.3}, "Rh 4d": {"electrons_per_atom": 8.3, "centre_eV": -2.59, "lower_mark_eV": -4.0, "upper_mark_eV": -1.1}}, "states_at_the_fermi_level_per_eV_per_atom": 0.62, "mean_states_per_eV_per_atom_in_ranges_from_the_fermi_level": {"−1.5 to 0 eV": 1.05, "−0.3 to 0 eV": 0.71, "0 to 0.3 eV": 0.55, "0 to 1.5 eV": 0.91}, "shares_at_the_fermi_level_percent": {"Np 5f": 42, "Rh 4d": 28, "Np 6d": 16, "the rest": 14}, "states_at_the_fermi_level_per_eV_per_atom_of_its_element": {"Np 6d": 0.41, "Np 5f": 1.03, "Rh 4d": 0.34}}, "ground_state": {"method": "r²SCAN", "program": "our DFT code", "energy_above_hull_meV_per_atom": 0, "magnetic_order": "antiferromagnetic"}, "notes_on_the_results": {"notes": ["Within 1.5 eV of the Fermi level the density of states, per eV and atom and averaged over about 0.1 eV, is highest (1.53) at the upper end of that range. Within 1.5 eV of the Fermi level it is lowest (0.54) at +0.20 eV.", "The remaining notes are on the crystal's structure and ground state.", "In its magnetic order, a distortion strains the crystal by up to 0.4%, which is averaged out in the structure that is given."]}, "run_times": {"this_property": ["Our DFT code, r²SCAN single point with density of states (16 atoms, 270 k-points, 1,152-point k-mesh for the density of states, spin-polarised): 98 s on 16 vCPUs (AMD EPYC)."]}}